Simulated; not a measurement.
{"formula": "La2Ni2Zn", "space_group": "P4/mbm", "property": "Bader charges", "method": {"name": "r²SCAN, with Bader's analysis of the density", "program": "our DFT code", "known_error": "In our tests on over 100 crystals, our DFT code's and VASP's mean charges of an element differed by 0.01 e in the median, and by about 0.3 e at most, in perchlorates, where our DFT code's match a calculation with all the electrons."}, "notes": ["A Bader charge is not an oxidation state: in a salt it's usually smaller, and in an alloy it also counts how the atoms share the space.", "Our own script averages the atoms' charges, and gives any maximum of the density on a bond between two like atoms of a non-metal or metalloid to those atoms.", "Electrons between the atoms, as in an electride, count as an atom's unless the density has a maximum there."], "caution": "The crystal's structure or ground state is in some doubt; see the notes after the results.", "values": {"mean_charges_e": {"La": 1.22, "Ni": -0.92, "Zn": -0.59}, "mean_basin_volumes_Å3": {"La": 22.5, "Ni": 19.0, "Zn": 22.8}}, "structure": {"cell": {"a": 7.379, "c": 3.88}, "sites": [["La", "4g", 0.1821, 0.6821, 0], ["Ni", "4h", 0.3818, 0.8818, 0.5], ["Zn", "2b", 0, 0, 0.5]], "relaxed_in": "r²SCAN", "starting_structure": "a calculated one from the Alexandria database"}, "ground_state": {"method": "r²SCAN", "program": "our DFT code", "energy_above_hull_meV_per_atom": 25, "magnetic_order": "none"}, "notes_on_the_results": {"notes": ["The remaining notes are on the crystal's structure and ground state.", "Another structure of this formula, one from the Materials Project in space group Immm, lies 22 meV per atom below the crystal."]}, "run_times": {"this_property": ["Our DFT code, r²SCAN single point with Bader charges (10 atoms, 400 k-points): 55 s on 4 vCPUs (Intel Xeon)."]}}